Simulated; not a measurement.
{"material": "amorphous Dy₀.₈Si₀.₂O₁.₆ on GaN", "family": "amorphous insulators on GaN and silicon carbide", "design": {"channel": "GaN", "host": "Dy", "guest": "Si", "share": 0.2, "nitrogen": 0}, "what": "one cell of amorphous Dy₀.₈Si₀.₂O₁.₆", "formula": "Dy32O64Si8", "method": "Quenched from the melt with the learned potential PET-MAD, which also gave the vibrations, and relaxed with its cell in r²SCAN (our DFT code). The gap with vibrations is from one snapshot, so its difference from the gap at rest is noisy. A gap is at Γ. It passes over one filled level for every 20 anions, and up to as many empty ones that are spread over fewer than ten atoms. The optical permittivity is from r²SCAN in VASP.", "check_against_measurements": {"summary": "Barriers for holes were compared with 18 photoemission values from three groups, mostly of simple oxides on GaN. A change of insulator within one group's values was 0.63 eV off, against 1.03 eV for predicting no change, but among the metal oxides alone it was hardly better than predicting no change. Barriers for electrons failed the same check (1.6 eV off, no better than no change), and oxynitrides, the interface's own dipole and the other properties are unchecked.", "properties": {"barrier for holes": {"bar": "missed, with an error in a change of 0.63 eV, where 0.5 was allowed and predicting no change gives 1.03", "least_change_taken_as_resolved": "0.65 eV"}}, "failed": {"barrier for electrons": "an error in a change of 1.63 eV, against a bar of 0.50 and 1.60 for predicting no change"}}, "known_limit": "Against 12 measured cases on GaN and SiC, ten of this method's conduction edges were within about 0.8 eV, as often high as low. MgO's was about 3 eV too low, and that of an oxide of Al and Ti 1.5 eV too high. So a change in the barrier for electrons between insulators was no better than predicting none. Where our DFT code holds a lanthanide's 4f shell in the core, it uses pslibrary's PAW files with an added f projector. That projector was set by agreement with VASP, so a repeat in VASP isn't wholly independent.", "caveats": ["The learned potential treated Dy as Y. DFT has Dy with its 4f shell in the core, so the edges leave out any 4f levels.", "By our own rule, a cell is partly crystallised if its cations' strongest Bragg peak is over half a perfect crystal's. Glassy ones have 0.15 to 0.4 of it, and some lie between.", "The hybrid's gaps of these glasses can miss those of real films by about 2 eV either way. Silica's is 9.9 eV against a measured 8.9 (Afanas'ev and Stesmans, 2000), and MgO's barriers on GaN are 2.3 eV for holes and 0.1 for electrons, against a measured 1.2 and 2.8 (Supardan and colleagues, 2019)."], "quench_ps": 13.8, "partly_crystallised": false, "density_g_cm3": 7.134, "optical_permittivity_zz": 3.445, "gap_ev": {"r2scan": 4.465, "hse06": 5.47, "dielectric_dependent_pbe0": 6.575, "dielectric_dependent_pbe0_with_vibrations": 6.304}, "cations": {"Dy": {"anions_around": 6.438, "median_bond_angstrom": 2.294}, "Si": {"anions_around": 4.0, "median_bond_angstrom": 1.631}}, "largest_force_left_ev_angstrom": 0.035, "structure_from_learned_potential": {"lattice_angstrom": [[11.513, 0.0, 0.0], [0.0, 11.513, 0.0], [0.0, 0.0, 11.513]], "sites_fractional": [["O", 0.3306, 0.3496, 0.6131], ["O", 0.3218, 0.4415, 0.3386], ["O", 0.7892, 0.4184, 0.0402], ["O", 0.9485, 0.1039, 0.1165], ["O", 0.0974, 0.4056, 0.6011], ["O", 0.3566, 0.0483, 0.7834], ["Si", 0.5349, 0.6564, 0.856], ["Si", 0.2115, 0.3783, 0.6801], ["Dy", 0.8965, 0.9923, 0.5171], ["O", 0.8389, 0.9219, 0.6877], ["Dy", 0.256, 0.0154, 0.6029], ["O", 0.5436, 0.7692, 0.9418], ["O", 0.1167, 0.0227, 0.758], ["Dy", 0.9175, 0.368, 0.7171], ["Dy", 0.4499, 0.2136, 0.7142], ["O", 0.7916, 0.2547, 0.8249], ["Dy", 0.4147, 0.8134, 0.0786], ["Si", 0.0793, 0.7684, 0.5853], ["O", 0.6111, 0.5503, 0.9067], ["O", 0.7683, 0.1457, 0.4917], ["Dy", 0.5808, 0.0906, 0.477], ["Dy", 0.7629, 0.7017, 0.6722], ["Dy", 0.5761, 0.0628, 0.0886], ["O", 0.6285, 0.5095, 0.4295], ["O", 0.8433, 0.574, 0.3634], ["O", 0.1387, 0.8676, 0.2317], ["Dy", 0.8701, 0.5669, 0.932], ["O", 0.1402, 0.7765, 0.7135], ["O", 0.5917, 0.8766, 0.1348], ["O", 0.8801, 0.6326, 0.1065], ["Dy", 0.8875, 0.4651, 0.2037], ["O", 0.3694, 0.0137, 0.0897], ["O", 0.2592, 0.4594, 0.042], ["O", 0.9863, 0.1023, 0.3719], ["Si", 0.0683, 0.1546, 0.7593], ["O", 0.0292, 0.3665, 0.1038], ["Dy", 0.8171, 0.1141, 0.2733], ["O", 0.4014, 0.7132, 0.4323], ["O", 0.882, 0.3939, 0.5341], ["Dy", 0.4693, 0.5663, 0.3101], ["O", 0.5758, 0.7158, 0.7344], ["O", 0.1808, 0.2471, 0.7452], ["O", 0.8618, 0.9922, 0.9208], ["Dy", 0.6589, 0.8601, 0.3165], ["Dy", 0.2276, 0.7356, 0.3305], ["Dy", 0.6125, 0.3074, 0.2097], ["Dy", 0.1429, 0.3485, 0.9455], ["O", 0.1853, 0.1577, 0.4803], ["O", 0.4033, 0.6078, 0.8715], ["O", 0.4911, 0.3183, 0.8713], ["Dy", 0.9781, 0.8503, 0.817], ["O", 0.817, 0.9359, 0.3648], ["Dy", 0.2186, 0.6612, 0.8472], ["Dy", 0.7223, 0.8389, 0.9932], ["O", 0.4058, 0.1275, 0.5454], ["O", 0.0241, 0.1893, 0.8863], ["O", 0.5869, 0.0471, 0.6812], ["O", 0.9525, 0.7073, 0.6111], ["O", 0.2463, 0.1853, 0.0185], ["O", 0.8193, 0.7446, 0.8581], ["O", 0.0418, 0.404, 0.3491], ["O", 0.9755, 0.1759, 0.6552], ["Dy", 0.1766, 0.4503, 0.216], ["Dy", 0.6556, 0.3883, 0.8102], ["O", 0.1399, 0.6786, 0.4957], ["O", 0.7848, 0.3142, 0.2952], ["O", 0.5397, 0.2679, 0.3889], ["Si", 0.7121, 0.6183, 0.3927], ["O", 0.9878, 0.4317, 0.8736], ["Dy", 0.7052, 0.3412, 0.4844], ["Si", 0.9404, 0.9884, 0.0403], ["O", 0.2951, 0.914, 0.4232], ["Si", 0.4084, 0.8434, 0.4825], ["O", 0.6088, 0.3031, 0.6482], ["O", 0.3014, 0.8305, 0.9241], ["O", 0.0982, 0.6184, 0.245], ["O", 0.2765, 0.1646, 0.2513], ["Dy", 0.4922, 0.9105, 0.774], ["O", 0.5293, 0.9062, 0.4475], ["O", 0.3833, 0.8641, 0.6201], ["Dy", 0.0182, 0.2599, 0.4689], ["O", 0.8745, 0.8849, 0.1129], ["Dy", 0.0246, 0.7499, 0.1187], ["O", 0.7177, 0.7209, 0.4885], ["O", 0.6256, 0.9886, 0.9107], ["O", 0.7923, 0.5165, 0.7411], ["O", 0.0612, 0.9311, 0.9912], ["O", 0.7203, 0.1802, 0.0963], ["Dy", 0.8765, 0.2582, 0.0046], ["Dy", 0.1561, 0.0292, 0.3272], ["Dy", 0.4398, 0.4514, 0.9958], ["Dy", 0.7474, 0.0698, 0.7771], ["O", 0.075, 0.9016, 0.533], ["Dy", 0.9987, 0.5427, 0.4699], ["O", 0.5259, 0.4628, 0.1609], ["O", 0.2189, 0.4666, 0.7887], ["O", 0.0513, 0.6932, 0.9319], ["O", 0.6433, 0.6719, 0.281], ["Si", 0.3346, 0.1526, 0.1231], ["Dy", 0.2335, 0.0076, 0.9264], ["O", 0.3594, 0.6843, 0.1964], ["Dy", 0.3465, 0.272, 0.4281], ["O", 0.4588, 0.2193, 0.1175], ["O", 0.6285, 0.0631, 0.28]]}, "structure_after_r2scan": {"lattice_angstrom": [[11.614, 0.003, 0.064], [0.003, 11.232, 0.4], [0.064, 0.4, 11.521]], "sites_fractional": [["O", 0.329, 0.3527, 0.6071], ["O", 0.3141, 0.4446, 0.3353], ["O", 0.7957, 0.4186, 0.0474], ["O", 0.9465, 0.1031, 0.1089], ["O", 0.0973, 0.4117, 0.5938], ["O", 0.3546, 0.0465, 0.7856], ["Si", 0.5393, 0.6536, 0.8613], ["Si", 0.2107, 0.3837, 0.6737], ["Dy", 0.8898, 0.9675, 0.506], ["O", 0.8368, 0.9154, 0.686], ["Dy", 0.2541, 0.0083, 0.6104], ["O", 0.5488, 0.7658, 0.9447], ["O", 0.1164, 0.0197, 0.7612], ["Dy", 0.9207, 0.384, 0.7115], ["Dy", 0.4487, 0.2142, 0.7119], ["O", 0.7973, 0.2622, 0.8195], ["Dy", 0.4211, 0.8151, 0.0778], ["Si", 0.0808, 0.7644, 0.5848], ["O", 0.6084, 0.5385, 0.9139], ["O", 0.7659, 0.1266, 0.526], ["Dy", 0.5756, 0.0887, 0.4791], ["Dy", 0.7658, 0.7112, 0.6718], ["Dy", 0.5757, 0.0779, 0.0614], ["O", 0.6307, 0.5096, 0.4366], ["O", 0.8415, 0.5757, 0.358], ["O", 0.1375, 0.8714, 0.2373], ["Dy", 0.8794, 0.5689, 0.9397], ["O", 0.1335, 0.7687, 0.7154], ["O", 0.5938, 0.8915, 0.1254], ["O", 0.8881, 0.6279, 0.1126], ["Dy", 0.8878, 0.454, 0.2083], ["O", 0.3727, 0.0148, 0.09], ["O", 0.2555, 0.4791, 0.028], ["O", 0.9778, 0.0997, 0.3755], ["Si", 0.0689, 0.1555, 0.7663], ["O", 0.0348, 0.3706, 0.1039], ["Dy", 0.8199, 0.11, 0.2585], ["O", 0.4042, 0.7064, 0.4395], ["O", 0.8816, 0.3945, 0.5276], ["Dy", 0.4724, 0.5585, 0.315], ["O", 0.5826, 0.7189, 0.7384], ["O", 0.1798, 0.2493, 0.7451], ["O", 0.864, 0.0005, 0.9091], ["Dy", 0.6459, 0.8679, 0.3105], ["Dy", 0.2351, 0.7349, 0.3349], ["Dy", 0.6104, 0.2953, 0.2172], ["Dy", 0.1448, 0.3507, 0.9457], ["O", 0.1798, 0.1556, 0.4852], ["O", 0.4075, 0.6077, 0.8723], ["O", 0.4925, 0.309, 0.8715], ["Dy", 0.9828, 0.8526, 0.8195], ["O", 0.808, 0.9337, 0.3516], ["Dy", 0.2228, 0.6544, 0.8611], ["Dy", 0.724, 0.8483, 0.9849], ["O", 0.4012, 0.1236, 0.5485], ["O", 0.0376, 0.1791, 0.8984], ["O", 0.5805, 0.0463, 0.675], ["O", 0.9498, 0.711, 0.5952], ["O", 0.2473, 0.1902, 0.0224], ["O", 0.8221, 0.7449, 0.8609], ["O", 0.0413, 0.3962, 0.3435], ["O", 0.971, 0.1841, 0.6701], ["Dy", 0.1758, 0.4574, 0.2098], ["Dy", 0.6561, 0.3886, 0.8066], ["O", 0.1452, 0.6766, 0.5003], ["O", 0.7812, 0.3016, 0.3033], ["O", 0.5354, 0.2738, 0.3953], ["Si", 0.7135, 0.622, 0.3922], ["O", 0.9854, 0.4256, 0.8756], ["Dy", 0.7088, 0.3371, 0.4861], ["Si", 0.9385, 0.9916, 0.0301], ["O", 0.2944, 0.9096, 0.4293], ["Si", 0.4067, 0.8361, 0.4902], ["O", 0.6156, 0.2956, 0.6527], ["O", 0.2997, 0.8297, 0.9325], ["O", 0.0971, 0.6201, 0.2631], ["O", 0.279, 0.159, 0.2555], ["Dy", 0.4923, 0.9086, 0.7764], ["O", 0.5247, 0.9054, 0.4494], ["O", 0.3831, 0.8547, 0.6277], ["Dy", 0.0113, 0.2529, 0.4751], ["O", 0.8706, 0.8839, 0.1065], ["Dy", 0.0239, 0.7536, 0.1241], ["O", 0.7199, 0.7242, 0.4845], ["O", 0.6275, 0.9988, 0.897], ["O", 0.7925, 0.5232, 0.7418], ["O", 0.0591, 0.929, 0.991], ["O", 0.722, 0.1844, 0.0887], ["Dy", 0.8798, 0.2623, 0.9937], ["Dy", 0.151, 0.0247, 0.3393], ["Dy", 0.4409, 0.4383, 0.0004], ["Dy", 0.7519, 0.0854, 0.739], ["O", 0.0785, 0.9045, 0.5287], ["Dy", 0.0061, 0.5474, 0.4505], ["O", 0.5224, 0.4595, 0.1654], ["O", 0.2172, 0.4708, 0.7795], ["O", 0.0522, 0.6923, 0.9402], ["O", 0.6402, 0.6772, 0.2801], ["Si", 0.3353, 0.1515, 0.1265], ["Dy", 0.2317, 0.0121, 0.9322], ["O", 0.3629, 0.6849, 0.2033], ["Dy", 0.3373, 0.2688, 0.4276], ["O", 0.4543, 0.2289, 0.1137], ["O", 0.6244, 0.0785, 0.2772]]}, "run_times": ["r²SCAN and HSE06 on the channel's crystal in our DFT code (4 atoms): 11 s on 16 vCPUs (Intel Xeon).", "melt, quench and vibrations of the glass with PET-MAD, 6 runs (104 atoms): 2,718 to 3,386 s each on 4 vCPUs (AMD EPYC).", "r²SCAN relaxation of the glass in our DFT code, 6 runs (104 atoms): 102 to 587 s each on 16 vCPUs (AMD EPYC, Intel Xeon).", "levels of the glass in our DFT code, once with HSE06 and twice with dielectric-dependent PBE0, 6 runs (104 atoms): 257 to 673 s each on 16 vCPUs (AMD EPYC, Intel Xeon).", "melt and quench of the insulator on the channel with PET-MAD, 10 runs (281 atoms): 924 to 1,622 s each on 16 vCPUs (AMD EPYC, Intel Xeon).", "r²SCAN relaxation of the stack in our DFT code, 10 runs (371 atoms): 361 to 943 s each on 16 vCPUs (AMD EPYC, Intel Xeon)."]}